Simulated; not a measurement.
{"formula": "U2Co3Si5", "space_group": "Ibam", "property": "electric field gradients and quadrupole couplings", "method": {"name": "r²SCAN", "program": "dft", "known_error": "In our tests on 74 crystals, none a known magnet or with a U, 83 quadrupole couplings lay typically 10% from the measured ones, but small ones can be far off, and in four salts with nearly degenerate d orbitals Fe's Mössbauer splittings were mostly 1.6 to 3 times too large."}, "notes": ["The gradients are for atoms at rest. Vzz is the tensor's principal value of largest size. A coupling is the size of eQVzz/h, for the isotope's tabulated quadrupole moment Q (Stone, IAEA, INDC(NDS)-0833, 2021). A site's number counts its element's sites in the structure's order.", "Spin–orbit coupling is left out, which can move the gradients at and beside U. In our tests it moved some heavy elements' by next to nothing, and Bi's in Bi₂Se₃ by over half.", "The gradients are those of the magnetic state, whose order, uneven filling of the orbitals or slight distortion can give a site a gradient or an asymmetry that the structure's symmetry forbids. Where it makes a site's atoms differ, the largest is given. An NQR line leaves out the hyperfine field of that order, which would split it.", "The remaining notes are on the crystal's structure and ground state.", "A partly filled 5f shell has several states in r²SCAN, and a calculation can end in one that is up to 0.1 eV per atom above the lowest, with another gap and another ranking of the magnetic orders. In our tests, r²SCAN's volumes for metals with moments on uranium ran from 4% too small to 7% too large.", "DFT can miss strong correlation in the 5f bands of uranium, so the real states at the Fermi level may be quite different.", "r²SCAN can give a metal moments that are too large, or that the real one lacks, and can choose the wrong order."], "caution": "Some of these results are doubtful; see the notes after them.", "structure": {"cell": {"a": 9.6, "b": 10.904, "c": 5.648}, "sites": [["U", "8j", 0.2377, 0.369, 0], ["Co", "4a", 0, 0, 0.25], ["Co", "8j", 0.1202, 0.6366, 0], ["Si", "4b", 0.5, 0, 0.25], ["Si", "8g", 0, 0.2381, 0.25], ["Si", "8j", 0.1476, 0.105, 0]], "relaxed_in": "r²SCAN", "starting_structure": "a calculated one from the Materials Project"}, "values": {"sites": {"U": {"Vzz_1e21_V_per_m2": null}, "Co1": {"Vzz_1e21_V_per_m2": -3.92, "asymmetry": 0.32, "Vzz_axis": "along a", "isotope": "59Co", "quadrupole_coupling_size_MHz": 39.8, "highest_NQR_line_MHz": 8.44}, "Co2": {"Vzz_1e21_V_per_m2": -1.65, "asymmetry": 0.48, "Vzz_axis": "towards a neighbouring Si", "isotope": "59Co", "quadrupole_coupling_size_MHz": 16.8, "highest_NQR_line_MHz": 3.51}, "Si1": {"Vzz_1e21_V_per_m2": -2.64, "asymmetry": 0.23}, "Si2": {"Vzz_1e21_V_per_m2": -3.88, "asymmetry": 0.43}, "Si3": {"Vzz_1e21_V_per_m2": -3.26, "asymmetry": 0.01}}}, "ground_state": {"method": "r²SCAN", "program": "dft", "energy_above_hull_meV_per_atom": 0, "magnetic_order": "antiferromagnetic"}, "notes_on_the_results": {"notes": ["In 10²¹ V/m², Vzz comes out as +10.2 (asymmetry 0.71) at U. That isn't given as a value, since the f shell may be partly filled, and this calculation can't be relied on for which of its orbitals are filled.", "By Löwdin's projections, Co1's d orbitals hold 7.96 electrons, and dxy + dx²−y² − (dxz + dyz)/2 − dz² is −0.04, with z along the axis of Vzz; Co2's d orbitals hold 7.98 electrons, and dxy + dx²−y² − (dxz + dyz)/2 − dz² is −0.07, with z along the axis of Vzz. These counts move charge from anions to cations, so they compare only between sites with like neighbours, and to about 0.03 electron. A positive imbalance makes Vzz more positive, but uneven p orbitals, which aren't counted, often outweigh it.", "At Si1, Si2 and Si3, a coarser mesh of k-points may change the gradient by up to a quarter, or by 0.04 × 10²¹ V/m² where it is small.", "The remaining notes are on the crystal's structure and ground state.", "The ground state's moments on uranium are the spins alone, without the orbital moments that spin–orbit coupling brings. The real moments on uranium, and their order, may be quite different, and in many such metals they vanish."]}, "run_times": {"this_property": ["r²SCAN single point with electric field gradients, 2 runs (40 atoms, spin-polarised): 4.3 min (90 k-points) and 8.6 min (168 k-points) on 16 vCPUs (AMD EPYC).", "r²SCAN single point (40 atoms, 180 k-points, spin-polarised): 10 min on 16 vCPUs (AMD EPYC).", "Together these used 6.2 vCPU-hours."]}}